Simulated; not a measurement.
{"formula": "Pt5Cu", "space_group": "C2/m", "property": "electric field gradients and quadrupole couplings", "method": {"name": "r²SCAN", "program": "dft", "known_error": "In our tests on 74 crystals, 83 quadrupole couplings of various elements lay typically 10% from the measured ones, and within 25% four times in five, though small ones can be far off."}, "notes": ["Spin–orbit coupling is left out, which can move the gradients at and beside Pt. In our tests it moved some heavy elements' by next to nothing, and Bi's in Bi₂Se₃ by over half."], "caution": "Some of these results are doubtful; see the notes after them.", "structure": {"cell": {"a": 12.004, "b": 2.754, "c": 5.492, "beta": 103.05}, "sites": [["Pt", "2a", 0, 0, 0], ["Pt", "4i", 0.3345, 0, 0.6654], ["Pt", "4i", 0.3392, 0, 0.174], ["Cu", "2c", 0, 0, 0.5]], "relaxed_in": "r²SCAN", "starting_structure": "a calculated one from the Alexandria database"}, "values": {"sites": null}, "ground_state": {"method": "r²SCAN", "program": "dft", "energy_above_hull_meV_per_atom": 23, "magnetic_order": "none"}, "notes_on_the_results": {"notes": ["The gradients are for atoms at rest. Vzz is the tensor's principal value of largest size, in 10²¹ V/m², and η its asymmetry. A site's number counts its element's sites in the structure's order. None is given as a value, since a gradient at Pt didn't settle.", "The gradient at Pt1 didn't settle, since its Vzz of about +1.12 changes by 0.43 on a coarser mesh of k-points.", "At Pt2, Vzz = −1.63 at 54° to its shortest bond (to Pt) and η = 0.27. A coarser mesh of k-points changes it by 13%.", "At Pt3, Vzz = +1.56 at 68° to its shortest bond (to Cu) and η = 0.48. A coarser mesh of k-points changes it by 16%.", "By Löwdin's projections, Pt2's d orbitals hold 8.97 electrons, and dxy + dx²−y² − (dxz + dyz)/2 − dz² is +0.03, with z along the axis of Vzz; Pt3's d orbitals hold 8.99 electrons, and dxy + dx²−y² − (dxz + dyz)/2 − dz² is +0.07, with z along the axis of Vzz. These counts move charge from anions to cations, so they compare only between sites with like neighbours, and to about 0.03 electron. A positive imbalance makes Vzz more positive, but uneven p orbitals, which aren't counted, often outweigh it.", "Vzz at other sites: Cu −1.08 (with η = 0.99, so of unsure sign).", "At another element's site that isn't called unsure, a coarser mesh of k-points may change the gradient by up to a quarter, or by 0.04 × 10²¹ V/m² where it is small.", "The remaining notes are on the crystal's structure and ground state.", "Another structure of this formula, one from Alexandria in space group Cmmm, lies 17 meV per atom below the crystal."]}, "run_times": {"this_property": ["r²SCAN single point with electric field gradients, 2 runs (6 atoms, 800 eV cutoff): 38 s (4,500 k-points) and 42 s (2,304 k-points) on 16 vCPUs.", "r²SCAN single point (6 atoms, 972 k-points): 31 s on 4 vCPUs (Intel Xeon).", "Together these used 23 vCPU-minutes."]}}